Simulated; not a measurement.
{"formula": "Pd5AgAs", "space_group": "P4/mmm", "property": "Bader charges", "method": {"name": "r²SCAN, with Bader's analysis of the density", "program": "our DFT code", "known_error": "In our tests on over 100 crystals, our DFT code's and VASP's mean charges of an element differed by 0.01 e in the median, and by about 0.3 e at most, in perchlorates, where our DFT code's match a calculation with all the electrons."}, "notes": ["A Bader charge is not an oxidation state: in a salt it's usually smaller, and in an alloy it also counts how the atoms share the space.", "Our own script averages the atoms' charges, and gives any maximum of the density on a bond between two like atoms of a non-metal or metalloid to those atoms.", "Electrons between the atoms, as in an electride, count as an atom's unless the density has a maximum there."], "values": {"mean_charges_e": {"Pd": -0.08, "Ag": 0.11, "As": 0.28}, "mean_basin_volumes_Å3": {"Pd": 16.5, "Ag": 15.6, "As": 13.7}}, "structure": {"cell": {"a": 4.003, "c": 6.986}, "sites": [["Pd", "1a", 0, 0, 0], ["Pd", "4i", 0, 0.5, 0.2903], ["Ag", "1c", 0.5, 0.5, 0], ["As", "1d", 0.5, 0.5, 0.5]], "relaxed_in": "r²SCAN", "starting_structure": "a calculated one from the Alexandria database"}, "ground_state": {"method": "r²SCAN", "program": "our DFT code", "energy_above_hull_meV_per_atom": 24, "magnetic_order": "none"}, "notes_on_the_results": {"notes": ["The remaining notes are on the crystal's structure and ground state.", "The crystal lies 24 meV per atom above another structure of this formula, one built by analogy in space group P4/mmm too but with its atoms arranged differently."]}, "run_times": {"this_property": ["Our DFT code, r²SCAN single point with Bader charges (7 atoms, 810 k-points): 18 s on 4 vCPUs (AMD EPYC)."]}}